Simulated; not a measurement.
{"step": "SiCl4* → SiCl3* + Cl*", "covered_by": "CO*, 4 in the cell, or 3.0 a nm²", "face": "Mo₃Si(110)", "about": "Part of a network of reactions for the thermal atomic layer deposition of Mo3Si on itself. The slab was cut from the crystal at rev-vdW-DF2's lattice (a = 4.891 Å), and is 6.7 Å thick, with its lowest 44% of atoms held and Si outermost. In rev-vdW-DF2 it had the lowest surface energy of 15 endings of 5 low-index faces that aren't polar, each in its smallest cell, at chemical potentials midway between those of the film's equilibria with its two neighbouring solids. In rev-vdW-DF2's tests of this slab with Cl, CO and an adatom, a finer k-mesh than the energies' moved an energy of adsorption by up to 0.008 eV (0.5%), a wider cell (where the site was the same) by 0.005 eV (0.3%), and more held layers by 0.05 eV (3.1%), where the percentages are of those energies' mean size.", "method": "Plane-wave PAW DFT in our DFT code. rev-vdW-DF2 made the structures and vibrations, from starts that learned potentials proposed, and r²SCAN+rVV10, optB88-vdW and RPBE are single points on those structures. optB88-vdW is close kin to rev-vdW-DF2, so their agreement shows little. RPBE has no dispersion, so it binds large fragments too weakly, to the slab and to each other. A star marks what is adsorbed. Energies are electronic, with no zero-point energy unless they say so. PET-MAD ran with D3 dispersion. The slab is Mo48Si24, with its lowest 32 atoms held, in a cell of 1.35 nm² by 25 Å, with a dipole correction. Its k-mesh is 2×2 shifted for structures and 3×3 shifted for energies, which are extrapolated from a Gaussian smearing of 0.2 eV. Each energy had a search for lower electronic states. rev-vdW-DF2's also tested for a magnet, and the other methods have spin only where it found one. In a bond or a structure the slab's atoms are marked (s) and the layer's (l), and z is from the slab's highest atom under the layer alone. Atoms count as bonded within 1.22 times the sum of their covalent radii plus 0.1 Å, and hollows of different stacking aren't told apart. Wavenumbers are with the slab held still, so by the reduced mass the stretch of a bond to one of its atoms is too low, by up to about half where that atom is much the lighter. The layer is held still too, so the stretch of a heavy atom's bond to one of its light atoms can be several times too low. The layer's copies are spectators, and whatever the equation names is added to them. Every structure has that same count, which stay whole on the slab but are arranged anew, and its energy is taken against the layer alone, as its own search arranged it, which needn't be the lowest way. What is added can squeeze the spectators into the rest of a small cell, which can cost more than on a wide face at this coverage. Only a metal atom that is added, bare or in a complex, may bond to spectators, and not if one of its ligands is their like. Any other bond to one counts as another species, and so as another step. Whether such a layer would form, or last at a process's temperature, isn't tested here. Each reactant and product is at its lowest found, in a cell of its own with the whole layer. But SiCl4* was sought by landing the free molecule, so a lower form may lie behind a barrier. A path may pass through such a form, and the values still count from the given one.", "the_layer_alone_in_rev-vdW-DF2": {"copies_by_their_bonds": {"C to 1 Mo": 4}}, "search": "The learned potential PET-MAD began 18 scans and 40 guesses with the bonds half made, tried tops in 80 further arrangements of the spectators, and refined the lowest. DFT tried 2 of its lowest paths, and a lower one may exist. Moves between sites, of the spectators too, are taken to be faster than the step.", "known_errors": ["Against 15 barriers of small molecules on Ru, Rh, Ir and NiAl, derived from measurements (three are those of functionals that match molecular beams, one of them RPBE), the mean absolute error was 0.41 eV (46% of the mean size) in rev-vdW-DF2, 0.50 (55%) in r²SCAN+rVV10, 0.35 (39%) in optB88-vdW and 0.16 (18%) in RPBE. On average rev-vdW-DF2 put the 7 from the gas 0.56 eV (77%) too low, the 5 splittings on the surface 0.29 eV (31%) too low and the 3 recombinations 0.28 eV (22%) too high. In rev-vdW-DF2, 29 differences between them of over 0.2 eV (0.87 on average) were 58% off, and 86% had the right sign. So rev-vdW-DF2 missed our pass mark (0.2 eV and 25%, with differences under 50% off and 85% right in sign). RPBE met it. Trends between faces are barely tested. No measured case had a halogen, a precursor or a large ligand, or was on Mo or a silicide.", "That check is of clean faces. Among spectators only two values were checked, water's binding among O on Ru and CO's barrier to burning among O on Rh (with 0.44 of a layer, against the measured 0.5), and the mean absolute error was 0.18 eV (20% of the mean size) in rev-vdW-DF2, 0.33 (37%) in r²SCAN+rVV10, 0.18 (21%) in optB88-vdW and 0.27 (30%) in RPBE. These are too few for a pass.", "A lower arrangement may exist. A fragment that is no step's reactant has seldom had such a start.", "Of 161 random states and tops on covered faces, a search twice as long from another seed found one lower by over 0.1 eV for 29 (18%), by 1.12 eV at most, and only a higher one for 25. It found one for 1 of the 2 that had none.", "In 14 random cases with no spin in the narrower cells, VASP's r²SCAN+rVV10 gave the saddles' heights over their two ends within 0.008 eV of this program's on average (1.0% of their mean size), and 0.04 eV at worst."], "outcome": "The top is a saddle that was converged on DFT's forces, with a negative curvature along its mode. DFT relaxations from its two sides gave the structures before and after it. Those could stop at 0.05 eV/Å, so either may be a shelf and no true minimum. It's the highest point of a path of several stages, not all of which DFT followed. The reactants are still whole on both sides of this saddle, so it only changes how they're bound. A further search went on from there towards the products, and its top lies 0.91 eV lower in rev-vdW-DF2.", "top_above_the_reactants_eV": {"covered": {"rev-vdW-DF2": 0.34, "r²SCAN+rVV10": 0.44, "optB88-vdW": 0.41, "RPBE": 0.67, "range": "0.33 eV, 71% of their mean size (0.10 eV without RPBE)"}, "clean": {"rev-vdW-DF2": 0.26, "r²SCAN+rVV10": 0.35, "optB88-vdW": 0.33, "RPBE": 0.62}}, "top_above_the_free_molecule_eV": {"covered": {"rev-vdW-DF2": -0.14, "r²SCAN+rVV10": -0.07, "optB88-vdW": -0.19, "RPBE": 1.0, "range": "1.19 eV, 340% of their mean size (0.12 eV without RPBE)", "signs": "differ, but only by RPBE's"}, "clean": {"rev-vdW-DF2": -0.17, "r²SCAN+rVV10": -0.12, "optB88-vdW": -0.21, "RPBE": 0.92}}, "rise_of_the_top_from_the_clean_face_eV": {"rev-vdW-DF2": 0.04, "r²SCAN+rVV10": 0.05, "optB88-vdW": 0.02, "RPBE": 0.08, "range": "0.06 eV, of values near zero (0.03 eV without RPBE)", "signs": "too near zero to tell"}, "rates": {"about": "By transition-state theory, at kT/h over the highest in free energy of the top and the two sides, with no tunnelling, diffusion or count of equivalent paths. Where two fragments meet, a constant is per site, and is to be multiplied by both coverages. The adsorbate's atoms vibrate harmonically on a rigid slab, with imaginary modes and those under 50 cm⁻¹ raised to that, which understates the entropy of what is loosely bound. They leave out the layer's own vibrations and the entropy of its arrangements. The products apart have no energy here, so no rise to them is counted.", "°C": [200, 300, 400], "forward": {"rev-vdW-DF2_zero_point_change_to_the_top_eV": -0.02, "rev-vdW-DF2_prefactor_over_the_top_at_300_°C_per_s": "8.9e+11", "log10_rate_constant_per_s": {"rev-vdW-DF2": [8.5, 9.1, 9.6], "r²SCAN+rVV10": [7.4, 8.2, 8.8], "optB88-vdW": [7.8, 8.6, 9.1], "RPBE": [5.0, 6.2, 7.1], "range": [3.5, 2.9, 2.5], "range_without_RPBE": [1.1, 0.9, 0.8]}}, "from_the_gas": {"about": "Of an ideal gas that is trapped at every collision, and then either leaves or takes this step, on 15 sites a nm². It assumes a free way to where the path begins, which may be a ready hole in the layer, so the real chance may be orders of magnitude lower.", "collisions_per_site_and_s_at_10_Pa": [6200.0, 5600.0, 5200.0], "log10_chance_per_collision_if_the_way_in_is_free": {"rev-vdW-DF2": [-2.7, -2.8, -2.8], "r²SCAN+rVV10": [-3.4, -3.4, -3.3], "optB88-vdW": [-2.1, -2.3, -2.4], "RPBE": [-14.9, -12.8, -11.3], "range": [12.8, 10.5, 8.9], "range_without_RPBE": [1.3, 1.1, 0.9]}}}, "in_rev-vdW-DF2": {"apart": {"SiCl4*": "no bond to the slab", "Cl*": "Cl to 1 Mo and 1 Si"}, "along_the_path": {"before": {"eV_against_the_top_on_the_structures_mesh": -0.27, "parting_Si2–Cl5_Å": 2.06, "bonded": "no bond to the slab"}, "top": {"eV_against_the_top_on_the_structures_mesh": 0.0, "parting_Si2–Cl5_Å": 2.15, "bonded": "Cl to 1 Mo (×2)"}, "after": {"eV_against_the_top_on_the_structures_mesh": -1.26, "parting_Si2–Cl5_Å": 2.37, "bonded": "Cl to 1 Mo (×3); Si to 1 Si"}}, "at_the_top": {"bonds_to_the_slab_Å": {"Cl3–Mo(s)": [2.75], "Cl5–Mo(s)": [2.63]}, "own_bonds_Å": {"Cl1–Si2": 2.06, "Si2–Cl3": 2.12, "Si2–Cl4": 2.06, "Si2–Cl5": 2.15}, "bader_charge_e": -0.21, "bader_charges_e": {"Cl1": -0.7, "Si2": 2.58, "Cl3": -0.7, "Cl4": -0.7, "Cl5": -0.69}, "work_function_eV": {"the_layer_alone": 5.27, "with_it": 5.19}, "wavenumbers_cm-1": "101i 33 44 56 83 90 118 141 180 206 222 289 460 496 537", "to_the_nearest_spectators_Å": ["Cl5–C(l) 3.47", "Cl3–C(l) 4.83", "Cl5–C(l) 5.01"], "structure_Å": "Cl1 0.00 0.00 3.08; Si2 -2.03 -0.25 2.83; Cl3 -2.69 -2.19 2.29; Cl4 -2.70 -0.21 4.79; Cl5 -3.33 1.28 2.06; Mo(s) -2.69 -2.11 -0.46; Mo(s) -3.55 0.95 -0.54; C(l) -6.71 0.63 1.58; C(l) 1.23 -4.92 1.59; C(l) -7.67 3.73 1.60"}}, "notes": ["On the clean face, the reactants are still whole on both sides of the saddle, so it only changes how they're bound.", "In RPBE the reactant lies above the free molecule at this structure, so barriers and rates from that state mean little there."], "doubts": ["The barrier to getting through the layer from the gas has no estimate here, and may be what limits this step."], "run_times": ["a search for a fragment's layers with the learned potential PET-MAD (112 atoms): 2,717 s on 16 vCPUs (AMD EPYC).", "anneals by molecular dynamics, and relaxations with a learned potential, and not DFT (80 atoms): 145 s on one shared H100.", "relaxations with a learned potential, and not DFT (80 atoms): 2 s on one shared H100.", "rev-vdW-DF2 relaxation of a slab in our DFT code, 5 runs (80 atoms): 59 to 403 s each on 16 vCPUs (AMD EPYC, Intel Xeon).", "rev-vdW-DF2 single point on a slab in our DFT code, with a search for lower electronic states, 4 runs (80 to 85 atoms): 67 to 1,125 s each on 16 vCPUs (AMD EPYC, Intel Xeon).", "a search for a fragment's poses with the learned potential PET-MAD (77 atoms): 465 s on 16 vCPUs (AMD EPYC).", "a search for a step's saddles with the learned potential PET-MAD, 3 runs (77 to 85 atoms): 1,251 to 1,714 s each on 16 vCPUs (AMD EPYC, Intel Xeon).", "a search for a fragment's poses among spectators with the learned potential PET-MAD (85 atoms): 221 s on 16 vCPUs (Intel Xeon).", "rev-vdW-DF2 search for a saddle and its ends in our DFT code, with the learned potential PET-MAD choosing the steps, 2 runs (85 atoms): 952 to 962 s each on 16 vCPUs (Intel Xeon).", "r²SCAN+rVV10 single point on a slab in our DFT code, with a search for lower electronic states, 2 runs (80 to 85 atoms): 138 to 141 s each on 16 vCPUs (AMD EPYC).", "optB88-vdW single point on a slab in our DFT code, with a search for lower electronic states, 2 runs (80 to 85 atoms): 58 to 177 s each on 16 vCPUs (AMD EPYC, Intel Xeon).", "RPBE single point on a slab in our DFT code, with a search for lower electronic states, 2 runs (80 to 85 atoms): 67 to 119 s each on 16 vCPUs (Intel Xeon).", "rev-vdW-DF2 force constants of an adsorbate by finite differences in our DFT code (85 atoms): 592 s on 16 vCPUs (AMD EPYC)."]}